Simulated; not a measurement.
{"step": "TaI5* → TaI4* + I*", "covered_by": "Cl*, 12 in the cell, or 7.9 a nm²", "face": "TaSi₂(10-12)", "about": "Part of a network of reactions for the thermal atomic layer deposition of TaSi2 on itself. The slab was cut from the crystal at rev-vdW-DF2's lattice (a = 4.800, c = 6.586 Å), and is 7.6 Å thick, with its lowest 52% of atoms held and Si outermost. In rev-vdW-DF2 it had the lowest surface energy of 24 endings of 6 low-index faces that aren't polar, each in its smallest cell, at chemical potentials midway between those of the film's equilibria with its two neighbouring solids. In rev-vdW-DF2's tests of this slab with Cl, CO and an adatom, a finer k-mesh than the energies' moved an energy of adsorption by up to 0.009 eV (0.6%), a wider cell (where the site was the same) by 0.01 eV (0.7%), and more held layers by 0.06 eV (3.8%), where the percentages are of those energies' mean size.", "method": "Plane-wave PAW DFT in our DFT code. rev-vdW-DF2 made the structures and vibrations, from starts that learned potentials proposed, and r²SCAN+rVV10, optB88-vdW and RPBE are single points on those structures. optB88-vdW is close kin to rev-vdW-DF2, so their agreement shows little. RPBE has no dispersion, so it binds large fragments too weakly, to the slab and to each other. A star marks what is adsorbed. Energies are electronic, with no zero-point energy unless they say so. PET-MAD ran with D3 dispersion. The slab is Ta27Si60, with its lowest 45 atoms held, in a cell of 1.53 nm² by 30 Å, with a dipole correction. Its k-mesh is 2×2 shifted for structures and 3×3 shifted for energies, which are extrapolated from a Gaussian smearing of 0.2 eV. Each energy had a search for lower electronic states. rev-vdW-DF2's also tested for a magnet, and the other methods have spin only where it found one. In a bond or a structure the slab's atoms are marked (s) and the layer's (l), and z is from the slab's highest atom under the layer alone. Atoms count as bonded within 1.22 times the sum of their covalent radii plus 0.1 Å, and hollows of different stacking aren't told apart. Wavenumbers are with the slab held still, so by the reduced mass the stretch of a bond to one of its atoms is too low, by up to about half where that atom is much the lighter. The layer is held still too, so the stretch of a heavy atom's bond to one of its light atoms can be several times too low. The layer's copies are spectators, and whatever the equation names is added to them. Every structure has that same count, which stay whole on the slab but are arranged anew, and its energy is taken against the layer alone, as its own search arranged it, which needn't be the lowest way. What is added can squeeze the spectators into the rest of a small cell, which can cost more than on a wide face at this coverage. Only a metal atom that is added, bare or in a complex, may bond to spectators, and not if one of its ligands is their like. Any other bond to one counts as another species, and so as another step. Whether such a layer would form, or last at a process's temperature, isn't tested here. Each reactant and product is at its lowest found, in a cell of its own with the whole layer. But TaI5* was sought by landing the free molecule, so a lower form may lie behind a barrier. A path may pass through such a form, and the values still count from the given one.", "the_layer_alone_in_rev-vdW-DF2": {"copies_by_their_bonds": {"Cl to 1 Si and 1 Ta": 6, "Cl to 1 Si": 5, "Cl to 2 Ta": 1}, "it_rebuilds_the_face": "It moves atoms of the slab by up to about 1.3 Å."}, "search": "The learned potential PET-MAD began 18 scans and 40 guesses with the bonds half made, tried tops in 64 further arrangements of the spectators, and refined the lowest. A further search put DFT's top on the clean face among the spectators. DFT tried only the lowest few paths, and a lower one may exist. Moves between sites, of the spectators too, are taken to be faster than the step.", "known_errors": ["Against 15 barriers of small molecules on Ru, Rh, Ir and NiAl, derived from measurements (three are those of functionals that match molecular beams, one of them RPBE), the mean absolute error was 0.41 eV (46% of the mean size) in rev-vdW-DF2, 0.50 (55%) in r²SCAN+rVV10, 0.35 (39%) in optB88-vdW and 0.16 (18%) in RPBE. On average rev-vdW-DF2 put the 7 from the gas 0.56 eV (77%) too low, the 5 splittings on the surface 0.29 eV (31%) too low and the 3 recombinations 0.28 eV (22%) too high. In rev-vdW-DF2, 29 differences between them of over 0.2 eV (0.87 on average) were 58% off, and 86% had the right sign. So rev-vdW-DF2 missed our pass mark (0.2 eV and 25%, with differences under 50% off and 85% right in sign). RPBE met it. Trends between faces are barely tested. No measured case had a halogen, a precursor or a large ligand, or was on Mo or a silicide.", "In all 26 whole reactions that were checked against tabulated enthalpies (of metal halides, carbonyls and RuO₄), all four methods put the way from the gaseous precursor to the film too far uphill, by a mean 1.6 to 1.9 eV a molecule (47% to 57% of the mean size). Their spread doesn't show this error, and how it's shared among the steps is unknown.", "That check is of clean faces. Among spectators only two values were checked, water's binding among O on Ru and CO's barrier to burning among O on Rh (with 0.44 of a layer, against the measured 0.5), and the mean absolute error was 0.18 eV (20% of the mean size) in rev-vdW-DF2, 0.33 (37%) in r²SCAN+rVV10, 0.18 (21%) in optB88-vdW and 0.27 (30%) in RPBE. These are too few for a pass.", "A lower arrangement may exist. A fragment that is no step's reactant has seldom had such a start.", "Of 161 random states and tops on covered faces, a search twice as long from another seed found one lower by over 0.1 eV for 29 (18%), by 1.12 eV at most, and only a higher one for 25. It found one for 1 of the 2 that had none.", "In 14 random cases with no spin in the narrower cells, VASP's r²SCAN+rVV10 gave the saddles' heights over their two ends within 0.008 eV of this program's on average (1.0% of their mean size), and 0.04 eV at worst."], "outcome": "On the lowest proposed path DFT couldn't converge this step's saddle, so the barrier is only an estimate, which may be too high or too low. The top is no stationary point: DFT relaxed it with its reacting coordinates held where PET-MAD's path was highest, and with springs on any other bond within the adsorbate that was about to part. ", "top_above_the_reactants_eV": {"clean": {"rev-vdW-DF2": 0.16, "r²SCAN+rVV10": 0.17, "optB88-vdW": 0.12, "RPBE": 0.13}}, "top_above_the_free_molecule_eV": {"clean": {"rev-vdW-DF2": -2.68, "r²SCAN+rVV10": -2.73, "optB88-vdW": -2.49, "RPBE": -0.68}}, "in_rev-vdW-DF2": {"apart": {"TaI5*": "it lies clear of the slab"}, "at_the_top": {"bonds_to_the_slab_Å": {"I5–Si(s)": [2.55]}, "own_bonds_Å": {"Ta1–I2": 2.59, "Ta1–I3": 2.59, "Ta1–I4": 2.61, "Ta1–I6": 2.59}, "bader_charge_e": 0.04, "bader_charges_e": {"Ta1": 1.58, "I2": -0.27, "I3": -0.29, "I4": -0.34, "I5": -0.36, "I6": -0.27}, "work_function_eV": {"the_layer_alone": 5.36, "with_it": 4.44}, "moment_of_the_cell_μB": 0.57, "wavenumbers_cm-1": "7i 4 14 18 18 23 46 48 53 57 59 62 67 117 172 224 230 232", "to_the_nearest_spectators_Å": ["I5–Cl(l) 3.47", "I5–Cl(l) 3.57", "I6–Cl(l) 3.58"], "structure_Å": "Ta1 0.00 0.00 5.59; I2 0.81 -2.16 4.41; I3 1.76 1.90 5.38; I4 -0.39 -0.53 8.11; I5 3.36 -0.10 2.00; I6 -2.25 0.77 4.55; Si(s) 3.56 -0.07 -0.54; Cl(l) 5.60 2.29 0.83; Cl(l) 0.21 -0.17 0.34; Cl(l) -2.83 0.46 1.03"}}, "notes": ["TaI5* is bound differently on the clean face (Ta to 5 Si and 2 Ta; I to 1 Si (×2); I to 1 Ta (×2)), so the two faces' values are of unlike states.", "On the clean face, the saddle's mode hardly changes the reacting Ta–I distance, so it's mainly another motion, such as a turn, a slide or an approach to the slab.", "The two faces' tops are bound in unlike ways, so their difference includes a change of path.", "In RPBE the reactant lies above the free molecule at this structure, so barriers and rates from that state mean little there."], "doubts": ["The barrier to getting through the layer from the gas has no estimate here, and may be what limits this step.", "Some of these results are doubtful; see the notes after them."], "notes_on_the_results": {"doubts": ["TaI5*, with the layer, moves an atom of the slab by about 1.28 Å, so it doesn't simply lie on the face as that was cut.", "In rev-vdW-DF2 1 of 5 starts of TaI5* didn't stay as they were. The lowest of those became Ta(I2)I3*, 2.96 eV above the given state, which may be short-lived.", "In rev-vdW-DF2 1 of 5 starts of TaI5* on the clean face didn't stay as they were. The lowest of those became TaI4* + I*, 0.22 eV above the given state, which may be short-lived.", "The top, with the layer, moves an atom of the slab by about 1.21 Å, so it doesn't simply lie on the face as that was cut."]}, "run_times": ["a search for a fragment's layers with the learned potential PET-MAD (108 atoms): 3,490 s on 16 vCPUs (AMD EPYC).", "anneals by molecular dynamics, and relaxations with a learned potential, and not DFT (99 atoms): 97 s on one shared H100.", "relaxations with a learned potential, and not DFT (99 atoms): 2 s on one shared H100.", "rev-vdW-DF2 relaxation of a slab in our DFT code, 5 runs (99 atoms): 101 to 221 s each on 16 vCPUs (AMD EPYC, Intel Xeon).", "rev-vdW-DF2 single point on a slab in our DFT code, with a search for lower electronic states, 3 runs (99 atoms): 60 to 906 s each on 16 vCPUs (AMD EPYC, Intel Xeon).", "a search for a fragment's poses with the learned potential PET-MAD (93 atoms): 1,154 s on 16 vCPUs (AMD EPYC).", "a search for a step's saddles with the learned potential PET-MAD, 3 runs (93 to 105 atoms): 589 to 4,690 s each on 16 vCPUs (AMD EPYC, Intel Xeon).", "a search for a fragment's poses among spectators with the learned potential PET-MAD (105 atoms): 1,172 s on 16 vCPUs (Intel Xeon).", "rev-vdW-DF2 search for a saddle and its ends in our DFT code, with the learned potential PET-MAD choosing the steps (105 atoms): 6,470 s on 16 vCPUs (AMD EPYC).", "r²SCAN+rVV10 single point on a slab in our DFT code, with a search for lower electronic states (99 atoms): 209 s on 16 vCPUs (AMD EPYC).", "optB88-vdW single point on a slab in our DFT code, with a search for lower electronic states (99 atoms): 80 s on 16 vCPUs (AMD EPYC).", "RPBE single point on a slab in our DFT code, with a search for lower electronic states (99 atoms): 71 s on 16 vCPUs (AMD EPYC).", "rev-vdW-DF2 single point on a slab in our DFT code, with a search for lower electronic states (105 atoms): 539 s on 32 vCPUs (Intel Xeon).", "r²SCAN+rVV10 single point on a slab in our DFT code, with a search for lower electronic states (105 atoms): 1,812 s on 32 vCPUs (Intel Xeon).", "optB88-vdW single point on a slab in our DFT code, with a search for lower electronic states (105 atoms): 466 s on 32 vCPUs (Intel Xeon).", "RPBE single point on a slab in our DFT code, with a search for lower electronic states (105 atoms): 414 s on 32 vCPUs (Intel Xeon).", "rev-vdW-DF2 force constants of an adsorbate by finite differences in our DFT code (105 atoms): 1,643 s on 16 vCPUs (AMD EPYC)."]}